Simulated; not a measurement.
{"material": "amorphous Ti₅₁Al₂₅La₂₄ oxide", "family": "amorphous high-κ oxides", "design": {"base": "Ti", "second": "Al", "second_percent": 25, "third": "La", "third_percent": 24, "fourth": null, "fourth_percent": 0, "nitrogen": 0}, "nominal_atomic_percent": {"Al": 9.07, "La": 8.71, "O": 63.7, "Ti": 18.51}, "method": "One cell of this glass, which learned potentials quenched from the melt and DFT then relaxed. One cell's values scatter about the glass's. Springs kept the hot anions from pairing. So fast a quench leaves more disorder than a real glass has, and the composition may really crystallise or unmix. VASP then calculated the cells in r²SCAN+rVV10 at one k-point, without spin. A cell counts as relaxed if no force is over 0.15 eV/Å. A learned potential proposes how the ions follow a strain or a field, and directions in which it slides are pinned. That can leave one cell's modulus a fifth too high. The moduli are Voigt's averages, an upper bound. Neighbours are counted within 1.32 times the cation's usual distance to its three nearest anions, and their means are over the cations. The mean bond length averages each kind of bond's median. The formation energy is from the elements' crystals and molecules, whose runs had their own cutoff and k-meshes, with no correction. The electrons' responses are plain r²SCAN's. The spectrum is of independent electrons on a finer mesh, with the empty bands raised by HSE06's shift. Tauc's line is fitted where α is 30,000 to 200,000 per cm, and no gap is given where it ends well below the cells' lowest transitions. The index is at 633 nm, from ε∞ in a finite field, with that spectrum's dispersion.", "check_against_measurements": {"summary": "Against measurements on dense films and bulk glasses of oxides and oxynitrides, this method's mean error, and its root-mean-square error in a change, were: density 1% low and 5% (45 cases); Young's modulus 18% low and 21% (29 cases); index 1% high and 3% (34 cases); dielectric constant κ 3% low and 37% (76 cases); Tauc gap 13% low and 23% (31 cases, and 1 with no value). Over amorphous materials of all sorts, they were 1% high and 2% for 50 bond lengths, and 1% high and 13% for 53 coordination numbers. No formation energy or thermal conductivity was compared.", "properties": {"density": {"bar": "met", "least_change_taken_as_resolved": "12%"}, "Young's modulus": {"bar": "missed, with an error in a change of 21% (23% among films), against a bar of 11% and 64% for predicting no change", "least_change_taken_as_resolved": "26%"}, "refractive index": {"bar": "missed, with an error in a change of 4.1% among films, against a bar of 3.5% and 19% for predicting no change", "least_change_taken_as_resolved": "7%"}, "dielectric constant κ": {"bar": "missed, with an error in a change of 37% (45% among films), against a bar of 15% and 90% for predicting no change", "least_change_taken_as_resolved": "57%"}, "Tauc gap": {"bar": "missed, with an error in a change of 23%, against a bar of 9% and 39% for predicting no change", "least_change_taken_as_resolved": "26%"}, "mean bond length": {"bar": "missed, with an error in a change of 2.7% among films, against a bar of 2% and 22% for predicting no change", "least_change_taken_as_resolved": "4%"}, "mean coordination number": {"bar": "missed, with an error in a change of 13% (15% among films), against a bar of 10% and 69% for predicting no change", "least_change_taken_as_resolved": "17%"}}}, "atoms_in_the_cell": {"Al": 9, "La": 9, "O": 65, "Ti": 19}, "density_g_per_cm3": 4.459, "youngs_modulus_gpa": 118.542, "mean_coordination": 5.757, "mean_bond_length_angstrom": 2.097, "formation_energy_ev_per_atom": -3.443, "static_dielectric_constant": 20.64, "refractive_index": 2.113, "tauc_gap_ev": 4.509, "bulk_modulus_gpa": 101.345, "shear_modulus_gpa": 45.416, "electronic_dielectric_constant": 4.279, "hse06_gap_between_levels_at_gamma_ev": 4.474, "failures": [], "structure_from_the_learned_potential": {"cubic_cell_side_angstrom": 10.897, "positions_angstrom": {"Al": [[6.852, 4.534, 0.12], [7.051, 7.111, 5.222], [9.814, 5.472, 5.679], [1.771, 0.514, 6.478], [8.046, 1.861, 6.037], [4.483, 2.702, 0.798], [8.232, 5.756, 2.797], [8.218, 1.52, 1.008], [5.116, 7.336, 10.892]], "La": [[4.489, 8.776, 7.591], [4.958, 4.928, 2.844], [10.35, 0.843, 3.661], [9.961, 10.751, 9.476], [7.194, 8.823, 2.339], [0.466, 5.406, 2.542], [1.445, 8.075, 5.104], [4.873, 2.226, 6.203], [0.988, 2.538, 0.484]], "O": [[3.13, 2.823, 9.95], [6.991, 0.206, 1.284], [0.669, 2.939, 2.902], [4.61, 10.371, 9.226], [6.007, 5.474, 7.916], [6.021, 8.887, 0.206], [0.454, 3.394, 9.145], [8.752, 6.457, 8.731], [9.466, 8.979, 7.99], [5.506, 2.491, 2.351], [3.686, 4.078, 7.132], [5.471, 1.97, 8.654], [9.273, 6.936, 1.934], [9.723, 4.492, 7.284], [4.636, 6.996, 1.647], [6.757, 1.821, 4.842], [3.88, 1.07, 4.115], [0.146, 6.215, 9.539], [2.999, 1.353, 7.571], [1.906, 6.699, 0.691], [3.214, 9.163, 1.043], [7.36, 4.709, 1.782], [5.851, 10.322, 3.466], [9.134, 1.984, 8.464], [2.459, 5.293, 9.08], [0.447, 9.403, 0.263], [9.422, 9.715, 2.48], [8.842, 8.697, 10.797], [5.446, 4.626, 5.219], [0.375, 0.86, 7.519], [8.026, 5.912, 6.073], [7.449, 0.375, 9.597], [7.251, 3.058, 7.142], [7.962, 4.251, 9.461], [6.638, 6.411, 10.606], [0.822, 8.006, 2.684], [0.686, 5.369, 5.029], [8.279, 1.715, 2.764], [3.012, 6.312, 6.153], [2.029, 0.493, 10.172], [5.083, 10.505, 6.08], [8.284, 0.16, 6.398], [2.548, 9.871, 6.088], [10.254, 4.386, 0.411], [3.875, 7.461, 9.659], [9.388, 5.193, 3.956], [3.383, 8.722, 3.75], [1.292, 8.099, 8.453], [1.437, 1.293, 4.915], [2.701, 6.091, 3.223], [4.666, 1.046, 0.192], [6.674, 8.49, 8.52], [3.026, 2.949, 1.791], [9.678, 2.351, 5.649], [6.877, 6.646, 3.53], [10.406, 7.103, 6.369], [1.566, 0.593, 2.152], [7.949, 8.585, 5.024], [7.216, 2.612, 0.03], [10.565, 9.826, 5.241], [1.292, 3.503, 6.829], [5.116, 4.281, 0.403], [3.045, 3.589, 4.462], [5.486, 7.311, 5.966], [9.852, 1.239, 0.484]], "Ti": [[6.477, 1.235, 3.117], [4.271, 10.255, 4.519], [2.204, 4.662, 5.683], [7.702, 7.721, 9.684], [10.254, 8.49, 1.53], [9.058, 9.484, 6.155], [4.809, 5.621, 6.502], [3.71, 1.072, 9.288], [2.945, 7.622, 2.227], [5.987, 10.66, 10.582], [10.5, 2.568, 7.31], [1.943, 10.325, 0.78], [7.267, 2.212, 9.068], [9.999, 4.713, 9.589], [2.388, 3.671, 8.469], [10.482, 7.432, 8.133], [2.075, 6.911, 9.814], [2.33, 2.168, 3.446], [7.689, 4.928, 7.642]]}}, "structure_relaxed_by_dft": {"cubic_cell_side_angstrom": 10.864, "positions_angstrom": {"Al": [[6.845, 4.509, 0.108], [7.032, 7.083, 5.209], [9.788, 5.448, 5.676], [1.762, 0.505, 6.455], [8.0, 1.9, 5.953], [4.42, 2.714, 0.727], [8.203, 5.719, 2.79], [8.18, 1.495, 1.022], [5.114, 7.278, 10.848]], "La": [[4.454, 8.748, 7.55], [4.954, 4.876, 2.832], [10.309, 0.85, 3.628], [9.996, 10.71, 9.454], [7.163, 8.777, 2.341], [0.468, 5.381, 2.552], [1.424, 8.04, 5.079], [4.849, 2.219, 6.194], [0.971, 2.521, 0.492]], "O": [[3.152, 2.817, 9.946], [6.948, 0.191, 1.28], [0.666, 2.932, 2.904], [4.566, 10.307, 9.218], [5.986, 5.437, 7.922], [6.032, 8.828, 0.177], [0.455, 3.393, 9.124], [8.729, 6.444, 8.707], [9.426, 8.992, 7.941], [5.475, 2.487, 2.279], [3.668, 4.079, 7.127], [5.453, 1.922, 8.625], [9.218, 6.922, 1.939], [9.695, 4.468, 7.263], [4.644, 6.966, 1.647], [6.696, 1.885, 4.792], [3.896, 1.075, 4.078], [0.139, 6.223, 9.516], [2.964, 1.353, 7.558], [1.904, 6.679, 0.702], [3.228, 9.132, 1.036], [7.353, 4.666, 1.769], [5.827, 10.271, 3.471], [9.127, 1.978, 8.467], [2.428, 5.289, 9.056], [0.469, 9.359, 0.269], [9.379, 9.684, 2.466], [8.854, 8.67, 10.733], [5.445, 4.615, 5.22], [0.363, 0.836, 7.485], [8.008, 5.901, 6.07], [7.436, 0.34, 9.557], [7.235, 3.039, 7.121], [7.959, 4.235, 9.441], [6.645, 6.379, 10.568], [0.815, 7.984, 2.692], [0.681, 5.366, 5.031], [8.224, 1.689, 2.776], [2.998, 6.308, 6.157], [1.985, 0.494, 10.129], [5.066, 10.506, 6.075], [8.228, 0.2, 6.309], [2.549, 9.839, 6.059], [10.243, 4.394, 0.435], [3.875, 7.417, 9.618], [9.353, 5.171, 3.958], [3.376, 8.689, 3.741], [1.286, 8.108, 8.436], [1.447, 1.298, 4.901], [2.698, 6.067, 3.235], [4.631, 1.03, 0.189], [6.648, 8.464, 8.458], [3.004, 2.979, 1.786], [9.648, 2.367, 5.62], [6.845, 6.602, 3.524], [10.365, 7.081, 6.365], [1.575, 0.591, 2.157], [7.926, 8.557, 4.987], [7.2, 2.576, 0.014], [10.523, 9.813, 5.217], [1.291, 3.484, 6.81], [5.105, 4.281, 0.357], [3.062, 3.576, 4.464], [5.473, 7.291, 5.956], [9.821, 1.219, 0.516]], "Ti": [[6.4, 1.226, 3.095], [4.246, 10.222, 4.517], [2.206, 4.658, 5.675], [7.672, 7.715, 9.651], [10.223, 8.458, 1.532], [9.01, 9.488, 6.119], [4.803, 5.6, 6.502], [3.696, 1.058, 9.262], [2.96, 7.588, 2.221], [5.969, 10.611, 10.529], [10.47, 2.557, 7.281], [1.951, 10.293, 0.779], [7.269, 2.176, 9.028], [9.971, 4.712, 9.576], [2.373, 3.664, 8.463], [10.435, 7.44, 8.118], [2.063, 6.917, 9.788], [2.333, 2.171, 3.439], [7.671, 4.912, 7.633]]}}, "run_times": ["melt and quench on the learned potential PET-MAD-S 1.6 (with VASP's single points, to correct its pressure), 6 runs (99 to 102 atoms): 5,971 to 8,299 s each on 4 vCPUs (AMD EPYC).", "r²SCAN+rVV10 relaxation in VASP, 6 runs (99 to 102 atoms): 316 to 7,504 s each on 16 vCPUs (AMD EPYC, Intel Xeon).", "r²SCAN response to a field in VASP, 4 runs (99 to 102 atoms): 1,108 to 1,602 s each on 16 vCPUs (AMD EPYC, Intel Xeon).", "r²SCAN+rVV10 force constants in VASP, 4 runs (99 to 102 atoms): 705 to 1,070 s each on 16 vCPUs (AMD EPYC, Intel Xeon).", "r²SCAN+rVV10 elastic constants in VASP, 6 runs (99 to 102 atoms): 972 to 2,674 s each on 16 vCPUs (AMD EPYC, Intel Xeon).", "HSE06 levels in VASP, 4 runs (99 to 102 atoms): 209 to 508 s each on 16 vCPUs (AMD EPYC, Intel Xeon).", "r²SCAN optical spectrum in VASP, 4 runs (99 to 102 atoms): 675 to 1,033 s each on 16 vCPUs (AMD EPYC, Intel Xeon)."]}